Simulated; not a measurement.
{"formula": "HgCdS2", "space_group": "Pmn2_1", "property": "orbital make-up of the electronic states", "method": {"name": "r²SCAN+rVV10, with Löwdin's projections of the states", "program": "our DFT code", "known_error": "In our tests on 61 crystals, our DFT code and VASP agreed within 0.05 eV on a centre and 1 point on a share nine times in ten, but another choice of orbitals often changes a share by 10 to 60% of itself, and typically moves a centre by 0.1 eV, or by 0.3 for an early metal's d and 0.7 for a metal's p."}, "notes": ["Our DFT code projects the states on free atoms' orbitals, made orthogonal by Löwdin's method, and our own script averages over energy, so counts and shares are approximate.", "A shell's centre is the mean energy of the middle 80% of its filled states, over all its element's atoms, and its marks are the means around their 10% and 90% points. Its count includes its share of the bonds, so a formally empty shell has one too.", "In our tests against measurement (in arXiv:1505.05245 and arXiv:2007.11150), r²SCAN put the d states of Zn and Cd 1.6 to 3.2 eV too high.", "Energies are from the valence-band top, and states are counted down to −17 eV. A shell may have gaps between its marks, so its centre is a mean and needn't be a level. Weight in a distant band can pull a mark far out, and the centre too.", "The shares of the highest filled and the lowest empty state are means over any states that are degenerate with them. Those within 0.3 eV can differ, since a flatter band nearby can outweigh that state.", "These states are calculated without spin–orbit coupling, which would split Hg 5d.", "The remaining notes are on the crystal's structure and ground state.", "Without spin–orbit coupling, a narrow gap in r²SCAN+rVV10 of a compound of Sb, Te, Hg or Tl can be too wide as well as too narrow."], "caution": "Some of these results are doubtful; see the notes after them.", "values": {"filled_shells": {"Hg 5d": {"electrons_per_atom": 10.0, "centre_eV": -6.29, "lower_mark_eV": -6.8, "upper_mark_eV": -4.5}, "Cd 4d": {"electrons_per_atom": 10.0, "centre_eV": -7.89, "lower_mark_eV": -8.1, "upper_mark_eV": -7.3}, "S 3p": {"electrons_per_atom": 5.1, "centre_eV": -2.41, "lower_mark_eV": -5.9, "upper_mark_eV": -0.8}}, "shares_within_0.3_eV_of_the_valence_band_top_percent": {"S 3p": 86, "Hg 5d": 10, "Cd 4d": 3, "the rest": 2}, "shares_within_0.3_eV_of_the_conduction_band_bottom_percent": {"S 3p": 14, "Hg 5d": 1, "the rest": 85}, "shares_of_the_highest_filled_state_percent": {"S 3p": 85, "Hg 5d": 11, "Cd 4d": 2, "the rest": 1}, "shares_of_the_lowest_empty_state_percent": {"S 3p": 4, "the rest": 96}}, "structure": {"cell": {"a": 4.162, "b": 7.181, "c": 6.779}, "sites": [["Hg", "2a", 0, 0.0849, 0], ["Cd", "2a", 0, 0.4175, 0.4984], ["S", "2a", 0, 0.0847, 0.6223], ["S", "2a", 0, 0.4205, 0.1244]], "relaxed_in": "r²SCAN+rVV10", "starting_structure": "a calculated one from the Alexandria database"}, "ground_state": {"method": "r²SCAN+rVV10", "program": "our DFT code", "energy_above_hull_meV_per_atom": 25, "magnetic_order": "none"}, "notes_on_the_results": {"notes": ["At the conduction-band bottom the band is so light that few k-points lie near it, so the shares within 0.3 eV of it may be off by 10 points.", "The rest of the states lies in shells that aren't named, such as most elements' outer s, or in no orbital, as between the atoms. At the conduction-band bottom it is so large that the named shells are a poor description. Most metals' empty p shells aren't projected on, so their neighbours' counts and shares take in part of that weight."]}, "run_times": {"this_property": ["Our DFT code, r²SCAN+rVV10 single point with density of states (8 atoms, 140 k-points, 832-point k-mesh for the density of states): 35 s on 16 vCPUs (AMD EPYC)."]}}